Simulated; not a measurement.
{"formula": "Y2Ni15Ir2", "space_group": "R-3m", "property": "magnetocrystalline anisotropy and orbital moments", "method": {"name": "r²SCAN with spin–orbit coupling, in the projected form, by second variation, summed by tetrahedra, without the spins' canting", "program": "dft", "known_error": "On 20 ferromagnetic metals in our tests, given their measured structures and orders, it had the measured easy direction for 16 and the anisotropy constant within a factor of two for 10, but another order can reverse its sign. r²SCAN has no unique form for spins that can tilt. On 60 random magnets with small cells, in the DFT code but with smearing, older PAW data and coarser k-meshes, the spin–orbit part in its multicollinear form, which we trust less, differed from the projected form's by a median of 21%, and had the other sign for 6."}, "notes": ["With so heavy an element, second variation can be a third off a self-consistent result.", "The anisotropy is for 0 K, and includes the dipolar energy. We haven't tested the orbital moments against measurements.", "An element's sites are numbered as they come in the structure.", "The remaining notes are on the crystal's structure and ground state.", "r²SCAN can give a metal moments that are too large, or that the real one lacks, and can choose the wrong order."], "structure": {"cell": {"a": 8.288, "c": 12.148}, "sites": [["Y", "6c", 0, 0, 0.344], ["Ni", "9d", 0.5, 0, 0.5], ["Ni", "18f", 0.295, 0, 0], ["Ni", "18h", 0.1657, 0.8343, 0.4894], ["Ir", "6c", 0, 0, 0.1029]], "relaxed_in": "r²SCAN", "starting_structure": "a calculated one from the Alexandria database"}, "values": {"anisotropy_constant_MJ_per_m3": -4.51, "anisotropy_energy_meV_per_magnetic_atom": -0.4, "easy_plane_at_right_angles_to": "c", "direction_is_clear_of_the_k_point_error": true, "field_that_turns_it_out_of_the_plane_T": 25, "spin_magnetisation_T": 0.46, "orbital_moments_μB": {"spins along c": {"Y": -0.014, "Ni1": 0.039, "Ni2": 0.043, "Ni3": 0.039, "Ir": 0.076}, "spins along a": {"Y": -0.007, "Ni1": 0.036, "Ni2": 0.04, "Ni3": 0.04, "Ir": 0.127}}}, "ground_state": {"method": "r²SCAN", "program": "dft", "energy_above_hull_meV_per_atom": 43, "magnetic_order": "ferromagnetic"}, "notes_on_the_results": {"notes": ["Spin–orbit coupling is added to the collinear state by second variation. In r²SCAN the spin moments within atomic spheres are Y −0.08, Ni1 0.61, Ni2 0.64, Ni3 0.67, Ir 0.59 μB. The magnetic atoms are taken to be those of Ni1, Ni2, Ni3 and Ir.", "The spins lie in the plane at right angles to c. Along c they cost 0.399 meV per magnetic atom more, so K = −4.51 MJ/m³, to within about 0.38 from the k-points and how they are summed.", "In meV per magnetic atom, the energy along a less that along c is made of −0.332 from spin–orbit coupling in second variation with smearing, −0.067 from removing the smearing and +0.000 from the dipolar fields between the atoms (without a sample's shape). Half the change in each element's spin–orbit energy is Y +0.003, Ni +0.084, Ir −0.354. That splits what two elements cause together equally between them, and would add up to the first part if second order were exact.", "Orbital moments are means over a site's atoms, projected on orthogonalised (Löwdin) atomic orbitals, in second variation, and positive where parallel to the atom's spin.", "As a magnet it has no easy axis, and so no magnetic hardness.", "The dipolar part is summed over the spin density of the run without spin–orbit coupling. It leaves out each atom's field on itself, taking an atom to be all the points that lie nearest to it.", "In its projected form, r²SCAN sees the spin density only along the direction that is being tested, so a tilt of the spins away from that direction has no exchange field. Symmetry lets the spins cant when they lie along some of these directions. The projected form leaves out the energy of that canting, which can exceed the whole anisotropy, and reverse its sign.", "The finest k-mesh has 4,725 points. The directions' energies are summed on it by tetrahedra, which have no smearing but converge more slowly with the k-mesh. The density, the spin and orbital moments and the elements' shares have a Gaussian smearing of 0.1 eV. The PAW data and the cutoff, of 627 eV, are the defaults of the DFT code."]}, "run_times": {"this_property": ["r²SCAN single point (19 atoms, 175 k-points, spin-polarised): 40 s on 8 vCPUs (Intel Xeon).", "NumPy and SciPy, dipolar sum over the spin density: 9 s on 8 vCPUs (Intel Xeon).", "r²SCAN single point with force-theorem magnetic anisotropy, continued from the converged state, 2 runs (19 atoms, 175 k-points, spin-polarised): 5.7 min (1,400-point k-mesh for the non-self-consistent bands) and 14 min (4,725-point k-mesh for the non-self-consistent bands) on 8 vCPUs (Intel Xeon).", "Together these used 2.7 vCPU-hours."]}}